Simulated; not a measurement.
{"title": "Nb dissolved in OsAl", "series": ["Guests in OsAl, on the Al site", "Guests in OsAl, on the Os site", "Nb in intermetallic compounds, on a host atom's site"], "method": "Plane-wave PAW DFT in our DFT code, in a neutral periodic cell of the ideal crystal, of fixed size, at 0 K, with no zero-point energy or spin–orbit coupling. The learned potential PET-MAD-S 1.6 proposed starting structures, and gives none of the values. r²SCAN relaxed them with quicker settings: a 2×2×2 k-mesh, a smearing of 0.2 eV, coarser grids, larger cores for a host's late metals, and plane waves that fade out around 390 eV. r²SCAN's energies are single points at those structures, on a 5×5×5 mesh (interpolated from a coarser one) with that cutoff at 570 eV and a search for lower electronic and magnetic states, and are extrapolated from a smearing of 0.1 eV to none. PBEsol, RPBE and optB86b-vdW gave single points on the coarse mesh, with spin only where r²SCAN has moments and with those structures stretched to each one's own lattice, and take r²SCAN's correction for the mesh. As a second code, VASP repeated r²SCAN's single points on the coarse mesh, at 600 eV and with its own PAW datasets, and takes the same correction. It's left out where its run seems to have lost the guest's moment, or didn't converge.", "definitions": "A solution energy is that of putting one guest atom in the crystal, and is positive where that costs energy. The guest comes from body-centred cubic Nb. A removed host atom goes to a reservoir at either of two limits. Each is where the host meets that pure element (hexagonal close-packed Os; face-centred cubic Al) or, if that comes first, where the other element's vacancies cost nothing. Each method has its own limits, which are named as in r²SCAN. These are outer bounds, which ignore antisites, the host's other compounds and any that the guest would form. A relaxation volume is by how much the defect would swell a free crystal, from the cell's pressure. The strain energy is roughly what that swelling would take off the solution energy, and hasn't been taken off. A route's highest saddle includes the making of any vacancy, and so is its activation energy in equilibrium, along its easiest direction. Routes and sites that aren't listed aren't compared, and may be lower.", "known_errors": "These solution energies haven't been checked against measurements. In compounds, activation energies were on average 51% off the measured ones, and 9 of 10 were too high. That misses our mark for the values. In tests, a final mesh 1.6 times as dense moved 9 solution energies by 0.03 eV on average (0.9% of their size, and 0.06 eV at most). Cells of twice the size moved 15 solution energies by 0.05 eV on average (1.4% of their size, and 0.19 eV at most). VASP in our DFT code's place moved 9 solution energies by 0.01 eV on average (0.3% of their size, and 0.03 eV at most).", "doubts": ["Some of these results are doubtful; see the notes after them."], "host": {"name": "OsAl", "structure": "CsCl type", "space_group": "Pm-3m (221)", "r²SCAN lattice constants, Å": [2.998, 2.998, 2.998], "r²SCAN bulk modulus, GPa": 253, "supercell": "108 sites, at least 12.72 Å from their images", "formation energy, eV per atom": {"r²SCAN": -0.44, "PBEsol": -0.35, "RPBE": -0.36, "optB86b-vdW": -0.37, "r²SCAN in VASP": -0.45}, "r²SCAN mean Bader charges, e": {"Os": -2.29, "Al": 2.29}, "r²SCAN chemical potentials, in eV from the pure elements'": {"Os-rich": {"Os": 0.0, "Al": -0.89}, "Al-rich": {"Os": -0.89, "Al": 0.0}}}, "sites": {"on the Os site": {"solution energy, eV": {"against pure Os": {"r²SCAN": 0.42, "PBEsol": 0.44, "RPBE": 0.38, "optB86b-vdW": 0.44, "r²SCAN in VASP": 0.42}, "Os-rich": {"r²SCAN": 0.42, "PBEsol": 0.44, "RPBE": 0.38, "optB86b-vdW": 0.44, "r²SCAN in VASP": 0.42}, "Al-rich": {"r²SCAN": -0.47, "PBEsol": -0.26, "RPBE": -0.34, "optB86b-vdW": -0.3, "r²SCAN in VASP": -0.49}}, "agreement": "r²SCAN, PBEsol, RPBE and optB86b-vdW put its value against pure Os from 0.38 to 0.44 eV, a spread of 14% of r²SCAN's value.", "in r²SCAN": {"guest's nearest atoms' distances, Å": {"Al": [2.74, 2.74, 2.74, 2.74, 2.74, 2.74, 2.75, 2.75], "Os": [2.88, 2.89, 2.9, 2.9, 2.91, 2.92]}, "guest's Bader charge, e": 0.87, "guest's Bader volume, Å³": 14.1, "guest's moment, μB": 0.0, "relaxation volume, Å³": 6.5, "those distances in the perfect crystal, Å": {"Al": [2.6, 2.6, 2.6, 2.6, 2.6, 2.6, 2.6, 2.6], "Os": [3.0, 3.0, 3.0, 3.0, 3.0, 3.0]}, "guest's distance from the site, Å": 0.02, "largest move of a host atom, Å": 0.15, "strain energy of the fixed cell, eV": 0.02, "atoms around the guest (x y z from it, Å)": "Al -1.59 1.58 -1.57; Al 1.59 1.58 -1.57; Al -1.58 -1.60 -1.57; Al -1.58 1.57 1.59; Al 1.59 -1.60 -1.57; Al 1.59 1.57 1.59; Al -1.58 -1.59 1.59; Al 1.58 -1.59 1.59; Os 0.00 -0.01 -2.88; Os 0.00 2.89 0.01; Os -2.90 -0.01 0.01; Os 2.90 -0.01 0.01; Os 0.00 -0.01 2.91; Os 0.00 -2.92 0.01"}}, "on the Al site": {"solution energy, eV": {"against pure Al": {"r²SCAN": -0.43, "PBEsol": -0.31, "RPBE": -0.35, "optB86b-vdW": -0.32, "r²SCAN in VASP": -0.42}, "Os-rich": {"r²SCAN": -1.31, "PBEsol": -1.02, "RPBE": -1.08, "optB86b-vdW": -1.06, "r²SCAN in VASP": -1.33}, "Al-rich": {"r²SCAN": -0.43, "PBEsol": -0.31, "RPBE": -0.35, "optB86b-vdW": -0.32, "r²SCAN in VASP": -0.42}}, "agreement": "r²SCAN, PBEsol, RPBE and optB86b-vdW put its value against pure Al from -0.43 to -0.31 eV, a spread of 28% of r²SCAN's value.", "in r²SCAN": {"guest's nearest atoms' distances, Å": {"Os": [2.65, 2.65, 2.65, 2.65, 2.65, 2.65, 2.65, 2.65], "Al": [3.01, 3.01, 3.01, 3.01, 3.01, 3.01]}, "guest's Bader charge, e": 1.5, "guest's Bader volume, Å³": 10.9, "guest's moment, μB": 0.0, "relaxation volume, Å³": 5.8, "those distances in the perfect crystal, Å": {"Os": [2.6, 2.6, 2.6, 2.6, 2.6, 2.6, 2.6, 2.6], "Al": [3.0, 3.0, 3.0, 3.0, 3.0, 3.0]}, "guest's distance from the site, Å": 0.0, "largest move of a host atom, Å": 0.05, "strain energy of the fixed cell, eV": 0.02, "atoms around the guest (x y z from it, Å)": "Os 1.53 -1.53 1.53; Os -1.53 -1.53 1.53; Os 1.53 -1.53 -1.53; Os 1.53 1.53 1.53; Os -1.53 1.53 1.53; Os 1.53 1.53 -1.53; Os -1.53 -1.53 -1.53; Os -1.53 1.53 -1.53; Al 0.00 0.00 3.01; Al 0.00 0.00 -3.01; Al 0.00 -3.01 0.00; Al 3.01 0.00 0.00; Al -3.01 0.00 0.00; Al 0.00 3.01 0.00"}}}, "compared": {"Os-rich": {"lowest of these sites": {"r²SCAN": "Al site", "PBEsol": "Al site", "RPBE": "Al site", "optB86b-vdW": "Al site", "r²SCAN in VASP": "Al site"}, "each route's highest saddle over the guest on its lowest site, eV": {"by Os vacancies": {"r²SCAN": 5.96, "PBEsol": 5.78, "RPBE": 5.37, "optB86b-vdW": 5.58, "r²SCAN in VASP": 5.98}, "by Al vacancies": {"r²SCAN": 7.04, "PBEsol": 6.92, "RPBE": 6.38, "optB86b-vdW": 6.65, "r²SCAN in VASP": 7.04}}, "lowest of these routes": {"r²SCAN": "by Os vacancies", "PBEsol": "by Os vacancies", "RPBE": "by Os vacancies", "optB86b-vdW": "by Os vacancies", "r²SCAN in VASP": "by Os vacancies"}}, "Al-rich": {"lowest of these sites": {"r²SCAN": "Os site", "PBEsol": "Al site", "RPBE": "Al site", "optB86b-vdW": "Al site", "r²SCAN in VASP": "Os site"}, "each route's highest saddle over the guest on its lowest site, or in a pair with a vacancy where that lies lower, eV": {"by Os vacancies": {"PBEsol": 3.67, "RPBE": 3.38, "optB86b-vdW": 3.43, "r²SCAN in VASP": 3.61}, "by Al vacancies": {"r²SCAN": 8.25, "PBEsol": 7.63, "RPBE": 7.28, "optB86b-vdW": 7.45, "r²SCAN in VASP": 8.28}}, "such a pair's depth under the lowest site, with its vacancy paid for and with no clusters, eV": {"on Os sites": {"r²SCAN": 0.29, "PBEsol": 0.01, "RPBE": 0.18, "optB86b-vdW": 0.06, "r²SCAN in VASP": 0.27}}, "lowest of these routes": {"r²SCAN": "by Os vacancies", "PBEsol": "by Os vacancies", "RPBE": "by Os vacancies", "optB86b-vdW": "by Os vacancies", "r²SCAN in VASP": "by Os vacancies"}}}, "notes_on_the_results": {"doubts": ["The route by Os vacancies has doubts, which its own record lists.", "The route by Al vacancies has doubts, which its own record lists."]}, "run_times": ["r²SCAN relaxation of the perfect supercell, in our DFT code (108 atoms): 31 s on 16 vCPUs (AMD EPYC).", "r²SCAN single points at the full cutoff, on the fine mesh with a search for lower electronic states, and on the coarse mesh, in our DFT code, 3 runs (108 atoms): 37 to 70 s each on one H100.", "single points in PBEsol, RPBE, optB86b-vdW, in our DFT code, 3 runs (108 atoms): 11 to 16 s each on one H100.", "relaxations of a reference crystal or molecule in each functional, in our DFT code, 8 runs (1 to 2 atoms): 6 to 20 s each on 8 vCPUs (AMD EPYC).", "a search for single sites' forms with the learned potential PET-MAD-S 1.6, which only proposes structures, 2 runs (108 atoms): 53 to 65 s each on 4 vCPUs (Intel Xeon).", "r²SCAN relaxations of one site, in our DFT code, 2 runs (108 atoms): 105 to 148 s each on 8 vCPUs (AMD EPYC 9755)."]}